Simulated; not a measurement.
{"material": "amorphous SiO₂/largely crystalline HfO₂ with an oxide layer of 75% Ag and 25% Be", "family": "dipole layers between amorphous silica and largely crystalline hafnia", "design": {"dopant": "Be", "codopant": "Ag", "share": 75}, "added_cations_1e14_per_cm2": {"Ag": 5.44, "Be": 1.81}, "method": "Learned potentials made this structure. NEP89 quenched the two films, and PET-MAD relaxed them, and then, with every mass set to 25 u, melted the middle of the stack at 5000 K, held it at 3200 K for 4.5 ps, cooled it to 1400 K in 9 ps and then to 100 K, and relaxed it. r²SCAN at 500 eV (PAW, Γ point, dipole correction) then relaxed it for up to 12 steps, towards 0.12 eV/Å. Atoms tagged 0 stayed where the potentials put them, and those tagged 2 moved as one body. The undoped stacks' and crystalline oxides' values were calculated beforehand in the DFT code, with the same PAW files. A threshold shift is the vacuum step of a blank, which is the same stack with a layer of HfO₂, less this stack's.", "check_against_measurements": "This method missed its check: for six elements, differences between mean shifts were 0.32 V off, where 0.25 was allowed and predicting no change gives 0.44. That supports a large change's direction, and not its size. The other quantities are unchecked. No measured shift was compared for Ag. No measured shift was compared for Be.", "limits": "There is no silicon channel, gate metal or fixed charge, and the layer was put at the interface by hand. The potentials have no explicit long-range electrostatics. PET-MAD's energies favour large dipoles more than r²SCAN's do, so it probably exaggerates differences between layers. The slab's free faces can set its gap. The melt's height is fixed by an assumed volume for each oxide, which the added thickness mostly repeats.", "note": "This is one small glass. Its step scatters from glass to glass by 0.6 to 1.2 V, depending on the layer, so only the mean of many is a prediction. A state's shares are as the DFT code divides it among the atoms, and another division would give other shares.", "zero_of_the_shifts": "The blank only adds HfO₂ to HfO₂, which should shift nothing, yet its vacuum step lies 0.26 ± 0.05 V from that of the stack with no layer, for an unknown cause. So the zero of these shifts is unsure by about that much, and those from the blank were mostly more negative than the measured ones.", "threshold_shift_of_all_cells_V": {"mean": -0.872, "standard_error": 0.078, "cells": 122, "mean_from_the_stack_with_no_layer": -0.612}, "r2SCAN": {"vacuum_step_hafnia_less_silica_eV": -0.759, "slab_gap_eV": 1.866, "highest_filled_state_shares": {"O": 0.5, "Si": 0.03, "Hf": 0.01, "Ag": 0.46, "Be": 0.0}, "lowest_empty_state_shares": {"O": 0.4, "Si": 0.04, "Hf": 0.04, "Ag": 0.51, "Be": 0.01}, "threshold_shift_V": -1.136, "largest_force_left_eV_per_angstrom": 0.08, "dopants": {"Ag": {"effective_coordination_number": 3.22, "oxygen_bond_angstrom": 2.345, "share_of_its_oxygens_on_Si": 0.78, "share_of_its_oxygens_on_Hf": 0.39}, "Be": {"effective_coordination_number": 2.94, "oxygen_bond_angstrom": 1.555, "share_of_its_oxygens_on_Si": 0.4, "share_of_its_oxygens_on_Hf": 0.6}}, "Si_O_Si_bridges": 43, "oxygens_on_one_Si": 10, "O_O_bonds": 0}, "structure_from_the_learned_potentials": {"cell_angstrom": [10.5, 10.5, 28.0], "elements": "O O O O Si Si O Si Si Si Si O O Si O O O O Si O O O Si O O O Si Si O Si Si Si Si O O O O Si O O O Si O Si O O O O Si O O O O O O Si Si O Si O O O O O Si O O O O Si O O Hf O O O O O O O O O O O O O O Hf O Hf O Hf O O Hf O O O O O Hf Hf O Hf O O O O O Hf O Hf Hf Hf O Hf O Hf O Hf O O O O O O Hf Hf Hf O Hf O O O Hf Hf Hf O O O O Hf Hf O Ag Ag Ag O O Ag Ag O O O Be Ag Be", "tags": "1110011010111111010010010010010001010111011110111000001101001110101001011121111211222112221122121211212122222221122212121212111222121121211211121111111111111", "positions_angstrom": [[0.951, 6.148, 10.692], [9.363, 4.743, 14.543], [0.546, 6.836, 13.244], [1.158, 9.436, 7.223], [10.282, 9.322, 8.029], [6.205, 2.822, 13.274], [4.776, 10.24, 10.578], [3.871, 9.848, 6.537], [10.362, 6.596, 11.817], [7.702, 5.45, 6.488], [3.74, 0.232, 9.432], [7.253, 9.586, 11.186], [1.479, 3.527, 10.835], [9.378, 3.873, 15.915], [6.632, 8.777, 15.237], [9.302, 5.323, 12.01], [6.388, 6.367, 6.289], [1.459, 9.243, 11.765], [8.786, 3.986, 8.881], [4.925, 8.612, 6.367], [10.285, 4.511, 9.055], [4.45, 1.598, 8.858], [5.206, 7.167, 7.05], [9.373, 7.789, 11.263], [5.641, 7.363, 8.615], [8.546, 9.056, 5.449], [6.132, 8.157, 13.865], [4.771, 2.083, 7.345], [7.656, 3.997, 5.754], [1.151, 4.783, 9.842], [1.164, 9.407, 5.611], [3.706, 4.853, 7.945], [9.131, 0.048, 5.852], [4.974, 4.971, 9.079], [3.899, 6.18, 7.01], [8.112, 3.417, 10.205], [9.299, 10.493, 7.481], [9.132, 4.104, 13.034], [5.381, 9.355, 12.996], [5.28, 4.116, 12.804], [9.624, 7.906, 7.568], [7.786, 7.986, 11.444], [3.02, 5.506, 13.183], [1.016, 2.409, 11.942], [6.027, 1.419, 12.275], [0.422, 7.996, 5.203], [2.291, 0.559, 9.983], [7.009, 6.854, 10.569], [5.588, 6.343, 9.898], [3.931, 3.467, 7.113], [6.352, 2.299, 7.213], [4.395, 0.877, 6.302], [0.125, 0.099, 5.145], [2.744, 9.601, 5.352], [4.672, 6.234, 11.238], [1.025, 10.282, 10.693], [9.46, 7.758, 5.933], [5.995, 4.178, 17.101], [7.792, 2.586, 6.559], [8.871, 6.288, 5.712], [7.727, 3.314, 13.027], [10.33, 3.024, 12.899], [5.288, 6.751, 13.778], [8.246, 1.367, 5.57], [5.854, 10.324, 11.792], [8.867, 2.793, 7.77], [0.213, 1.145, 11.216], [2.251, 5.004, 8.644], [7.91, 5.144, 8.094], [4.54, 5.644, 12.785], [3.472, 9.816, 8.125], [0.014, 9.632, 9.573], [1.754, 2.355, 17.625], [1.704, 6.297, 15.397], [1.374, 9.382, 22.852], [5.581, 0.431, 16.844], [8.279, 9.317, 19.133], [2.173, 1.831, 12.869], [8.311, 5.893, 19.239], [6.616, 5.884, 22.855], [3.089, 5.855, 19.15], [2.942, 0.713, 17.224], [1.688, 7.632, 21.035], [9.431, 9.387, 22.802], [9.428, 5.892, 22.81], [5.567, 9.359, 18.843], [0.394, 2.476, 19.055], [5.469, 0.635, 22.423], [4.218, 4.142, 20.842], [8.06, 5.888, 21.333], [5.728, 7.421, 17.229], [4.403, 7.6, 18.76], [4.218, 0.635, 20.837], [6.944, 4.137, 21.039], [6.951, 5.894, 17.668], [6.943, 0.636, 21.039], [5.576, 5.783, 19.12], [4.174, 5.894, 22.8], [3.101, 2.381, 19.197], [0.463, 7.659, 17.068], [5.472, 4.136, 22.427], [4.435, 0.571, 18.65], [6.942, 7.636, 21.041], [4.491, 4.062, 18.679], [1.692, 0.635, 21.035], [9.471, 0.636, 20.849], [9.43, 2.386, 22.804], [6.617, 9.386, 22.855], [1.689, 4.138, 21.029], [2.806, 9.384, 21.319], [4.175, 9.387, 22.792], [9.478, 0.639, 18.674], [1.719, 9.484, 17.486], [0.226, 0.634, 22.43], [9.47, 4.138, 20.85], [5.468, 7.635, 22.427], [3.047, 9.439, 19.174], [0.226, 4.135, 22.43], [0.324, 3.703, 16.677], [0.224, 7.633, 22.433], [0.417, 0.757, 17.147], [1.373, 5.881, 22.853], [8.279, 7.579, 17.156], [1.373, 2.388, 22.846], [0.354, 5.766, 18.733], [2.931, 4.088, 17.256], [6.704, 2.104, 16.778], [2.809, 5.886, 21.322], [8.058, 9.386, 21.331], [4.176, 2.387, 22.791], [9.655, 4.096, 18.818], [6.617, 2.386, 22.851], [8.544, 2.523, 15.734], [5.885, 2.356, 14.795], [8.061, 2.386, 21.329], [9.644, 7.663, 18.684], [2.808, 2.387, 21.317], [8.061, 0.486, 17.21], [8.352, 2.45, 19.071], [9.471, 7.633, 20.849], [0.263, 9.417, 18.899], [1.892, 5.933, 17.416], [6.872, 9.258, 17.244], [4.218, 7.634, 20.839], [3.645, 1.87, 14.466], [9.102, 7.206, 14.947], [10.357, 1.125, 14.949], [7.514, 7.783, 13.036], [2.958, 7.685, 17.366], [1.857, 10.187, 13.68], [8.474, 1.173, 10.391], [8.629, 4.734, 17.063], [5.574, 2.275, 18.597], [1.538, 9.176, 15.464], [1.83, 6.15, 13.864], [5.973, 2.968, 10.134], [1.135, 7.722, 15.618]]}, "structure_after_r2SCAN": {"cell_angstrom": [10.5, 10.5, 28.0], "elements": "O O O O Si Si O Si Si Si Si O O Si O O O O Si O O O Si O O O Si Si O Si Si Si Si O O O O Si O O O Si O Si O O O O Si O O O O O O Si Si O Si O O O O O Si O O O O Si O O Hf O O O O O O O O O O O O O O Hf O Hf O Hf O O Hf O O O O O Hf Hf O Hf O O O O O Hf O Hf Hf Hf O Hf O Hf O Hf O O O O O O Hf Hf Hf O Hf O O O Hf Hf Hf O O O O Hf Hf O Ag Ag Ag O O Ag Ag O O O Be Ag Be", "tags": "1110011010111111010010010010010001010111011110111000001101001110101001011121111211222112221122121211212122222221122212121212111222121121211211121111111111111", "positions_angstrom": [[0.898, 6.13, 10.667], [9.114, 4.656, 14.426], [0.48, 6.761, 13.204], [1.158, 9.436, 7.223], [10.282, 9.322, 8.029], [6.102, 2.706, 13.206], [4.764, 10.164, 10.499], [3.871, 9.848, 6.537], [10.29, 6.567, 11.778], [7.702, 5.45, 6.488], [3.716, 0.232, 9.422], [7.205, 9.505, 11.167], [1.469, 3.499, 10.785], [9.064, 3.73, 15.751], [6.409, 8.642, 15.142], [9.183, 5.332, 11.925], [6.388, 6.367, 6.289], [1.378, 9.261, 11.837], [8.786, 3.986, 8.881], [4.925, 8.612, 6.367], [10.284, 4.506, 9.017], [4.45, 1.598, 8.858], [5.206, 7.167, 7.05], [9.327, 7.79, 11.265], [5.641, 7.363, 8.615], [8.546, 9.056, 5.449], [5.965, 8.013, 13.766], [4.771, 2.083, 7.345], [7.656, 3.997, 5.754], [1.139, 4.77, 9.824], [1.164, 9.407, 5.611], [3.706, 4.853, 7.945], [9.131, 0.048, 5.852], [4.995, 4.945, 9.036], [3.899, 6.18, 7.01], [8.121, 3.405, 10.202], [9.299, 10.493, 7.481], [8.988, 4.063, 12.89], [5.25, 9.199, 12.872], [5.178, 3.989, 12.682], [9.624, 7.906, 7.568], [7.735, 7.92, 11.415], [2.914, 5.356, 12.998], [0.943, 2.408, 11.895], [5.955, 1.293, 12.233], [0.422, 7.996, 5.203], [2.276, 0.529, 10.003], [7.014, 6.766, 10.525], [5.586, 6.306, 9.861], [3.931, 3.467, 7.113], [6.352, 2.299, 7.213], [4.395, 0.877, 6.302], [0.125, 0.099, 5.145], [2.744, 9.601, 5.352], [4.646, 6.19, 11.176], [0.998, 10.263, 10.718], [9.46, 7.758, 5.933], [5.598, 3.945, 16.984], [7.792, 2.586, 6.559], [8.871, 6.288, 5.712], [7.61, 3.216, 12.888], [10.234, 3.061, 12.767], [5.166, 6.587, 13.715], [8.246, 1.367, 5.57], [5.79, 10.216, 11.742], [8.867, 2.793, 7.77], [0.164, 1.144, 11.153], [2.251, 5.004, 8.644], [7.91, 5.144, 8.094], [4.447, 5.51, 12.674], [3.472, 9.816, 8.125], [0.013, 9.604, 9.573], [1.361, 2.11, 17.437], [1.578, 6.032, 15.232], [0.918, 9.136, 22.65], [5.299, 0.292, 16.768], [7.858, 9.103, 18.957], [2.074, 1.839, 12.858], [7.872, 5.624, 19.054], [6.161, 5.638, 22.652], [2.65, 5.588, 18.948], [2.582, 0.482, 17.004], [1.233, 7.386, 20.833], [8.976, 9.141, 22.6], [8.972, 5.645, 22.607], [5.136, 9.134, 18.697], [-0.066, 2.229, 18.845], [5.013, 0.388, 22.221], [3.763, 3.895, 20.64], [7.605, 5.641, 21.131], [5.309, 7.234, 17.04], [3.974, 7.384, 18.568], [3.763, 0.388, 20.635], [6.488, 3.89, 20.837], [6.515, 5.689, 17.489], [6.487, 0.389, 20.836], [5.138, 5.588, 18.938], [3.719, 5.648, 22.598], [2.649, 2.129, 19.008], [0.032, 7.349, 16.729], [5.017, 3.89, 22.224], [4.027, 0.36, 18.472], [6.487, 7.39, 20.839], [4.08, 3.843, 18.504], [1.236, 0.388, 20.833], [9.015, 0.389, 20.646], [8.975, 2.139, 22.602], [6.162, 9.14, 22.653], [1.233, 3.892, 20.827], [2.351, 9.137, 21.117], [3.72, 9.14, 22.59], [9.132, 0.378, 18.47], [1.341, 9.229, 17.243], [-0.23, 0.388, 22.228], [9.014, 3.892, 20.648], [5.012, 7.389, 22.225], [2.614, 9.226, 18.97], [-0.229, 3.888, 22.228], [-0.009, 3.62, 16.575], [-0.232, 7.386, 22.231], [0.072, 0.505, 16.984], [0.917, 5.634, 22.651], [7.853, 7.342, 17.044], [0.918, 2.141, 22.644], [-0.08, 5.566, 18.567], [2.567, 3.817, 17.054], [6.474, 1.938, 16.808], [2.353, 5.639, 21.119], [7.603, 9.14, 21.129], [3.72, 2.14, 22.589], [9.237, 3.886, 18.615], [6.161, 2.139, 22.648], [8.319, 2.331, 15.595], [5.759, 2.27, 14.72], [7.605, 2.139, 21.127], [9.258, 7.386, 18.48], [2.352, 2.141, 21.115], [7.796, 0.206, 16.968], [7.866, 2.232, 18.686], [9.015, 7.386, 20.647], [-0.147, 9.117, 18.64], [1.478, 5.65, 17.21], [6.506, 9.059, 17.159], [3.762, 7.388, 20.637], [3.526, 1.892, 14.505], [8.796, 7.151, 14.878], [9.664, 0.628, 14.837], [7.389, 7.665, 12.986], [2.51, 7.438, 17.218], [1.624, 10.383, 13.789], [8.461, 1.133, 10.308], [8.213, 4.538, 16.867], [5.154, 2.072, 18.53], [1.235, 8.924, 15.229], [1.748, 5.971, 13.722], [5.992, 2.916, 10.143], [0.859, 7.439, 15.309]]}, "run_times": ["melt and quench of 2 cells with the learned potential PET-MAD, 64 runs (157 atoms): 2,013 to 5,368 s each on 4 vCPUs (AMD EPYC, Intel Xeon).", "r²SCAN relaxation, 124 runs (157 atoms): 107 to 749 s each on 16 vCPUs (AMD EPYC, Intel Xeon).", "HSE06 single point, 4 runs (157 atoms): 592 to 692 s each on 16 vCPUs (AMD EPYC)."]}